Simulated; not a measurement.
{"formula": "V4AlC3", "space_group": "P6_3/mmc", "property": "electron–phonon coupling and superconductivity", "method": {"name": "Harmonic phonons and their coupling to the electrons by linear response in r²SCAN, without spin–orbit coupling, and then the isotropic Eliashberg equations, with an assumed μ* of 0.13, the conventional value (arXiv:cond-mat/9604124), which we take at the phonons' root mean square energy", "program": "dft", "known_error": "In our tests on 39 superconductors it gave 0.3 to 5.5 times the measured transition temperature, and typically 1.3 times, on 20 its λ was typically 1.5 times the value inferred from experiment, and a few metals that hardly superconduct, or don't, got transitions of up to 12 K."}, "notes": ["The mesh of phonons stands for a supercell 12 Å wide. The electrons' smearing of 0.4 eV, with which the phonons were calculated, can hide a weak charge-density wave. For the sums over the Fermi surface, the phonons and their coupling were interpolated onto a much denser mesh.", "With an eighth of the points on the mesh for the Fermi surface, λ comes out within 1%. The full mesh's density of states is within 3% of the converged one. The phonons' own mesh wasn't refined. At q = (0, 0, 0.5) and q = (0.5, 0, 0.5) in the reciprocal axes of the cell that is given, where a distortion would double the primitive cell, the phonons are merely interpolated, so an instability there could be missed.", "A transition temperature of zero means that none was found down to 0.1 K."], "values": {"electron_phonon_coupling_lambda": 0.23, "lambda_by_the_element_that_moves": {"V": 0.15, "Al": 0.03, "C": 0.05}, "three_lowest_branches_share_of_lambda_percent": 10, "most_strongly_coupled_share_of_the_zone_that_gives_half_of_lambda_percent": 29, "superconducting_temperature_K": 0.0, "superconducting_temperature_at_other_mu_star_K": {"0.10": 0, "0.16": 0}, "superconducting_temperature_anisotropic_K": 0.0, "sommerfeld_coefficient_with_phonon_enhancement_mJ_per_K2_per_mol_of_formula_units": 8.9, "states_of_both_spins_at_fermi_level_per_eV_per_atom": 0.38, "plasma_energy_eV": 2.5, "root_mean_square_fermi_speed_1e6_m_per_s": 0.26, "coupling_weighted_logarithmic_mean_phonon_energy_meV": 37, "coupling_weighted_root_mean_square_phonon_energy_meV": 46, "lambda_times_mean_square_phonon_energy_meV2": 490, "phonon_energy_below_which_half_of_lambda_lies_meV": 34, "highest_phonon_energy_meV": 93}, "structure": {"cell": {"a": 2.907, "c": 22.715}, "sites": [["V", "4e", 0, 0, 0.1545], ["V", "4f", "1/3", "2/3", 0.0543], ["Al", "2c", "1/3", "2/3", 0.25], ["C", "2a", 0, 0, 0], ["C", "4f", "1/3", "2/3", 0.6078]], "relaxed_in": "r²SCAN", "starting_structure": "a calculated one from the Materials Project"}, "ground_state": {"method": "r²SCAN", "program": "dft", "energy_above_hull_meV_per_atom": 13, "magnetic_order": "none"}, "run_times": {"this_property": ["r²SCAN single point, 2 runs (16 atoms): 4 s (64 k-points) and 11 s (867 k-points) on 4 vCPUs.", "r²SCAN relaxation (16 atoms, 338 k-points, 5 steps): 29 s on 4 vCPUs (Intel Xeon).", "r²SCAN DFPT electron–phonon coupling with its ground state, Boltzmann resistivity and Eliashberg equations (16 atoms, 432 k-points, 16-point q-mesh, 8,192-point fine k- and q-mesh): 48 min on 60 vCPUs (Intel Xeon).", "Together these used 48 vCPU-hours."]}}